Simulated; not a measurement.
{"formula": "Hf3FeZn2", "space_group": "Cmmm", "property": "magnetocrystalline anisotropy and orbital moments", "method": {"name": "r²SCAN with spin–orbit coupling, in the projected form, by second variation, summed by tetrahedra", "program": "dft", "known_error": "On 20 ferromagnetic metals in our tests, given their measured structures and orders, it had the measured easy direction for 16 and the anisotropy constant within a factor of two for 10, but another order can reverse its sign. r²SCAN has no unique form for spins that can tilt. On 60 random magnets with small cells, in the DFT code but with smearing, older PAW data and coarser k-meshes, the spin–orbit part in its multicollinear form, which we trust less, differed from the projected form's by a median of 21%, and had the other sign for 6. In the projected form, second variation came within 10% of self-consistent runs for 56 of the 58 of those that had both."}, "notes": ["With so heavy an element, second variation can be a third off a self-consistent result.", "The anisotropy is for 0 K, and includes the dipolar energy. We haven't tested the orbital moments against measurements.", "An element's sites are numbered as they come in the structure.", "The remaining notes are on the crystal's structure and ground state.", "r²SCAN puts the magnetic metals Cr, Fe and Co too low in energy beside many of their compounds, so one that has been made can seem unstable, most of all where that element is among its competing phases.", "r²SCAN can give a metal moments that are too large, or that the real one lacks, and can choose the wrong order."], "values": {"anisotropy_constant_MJ_per_m3": 0.77, "anisotropy_energy_meV_per_magnetic_atom": 0.49, "easy_axis": "c", "hard_axis": "a", "direction_is_clear_of_the_k_point_error": true, "orbital_moments_μB": {"spins along c": {"Hf1": -0.031, "Hf2": -0.037, "Fe": 0.047}, "spins along b": {"Hf1": -0.033, "Hf2": -0.042, "Fe": 0.04}}}, "structure": {"cell": {"a": 4.602, "b": 13.776, "c": 6.501}, "sites": [["Hf", "4k", 0, 0, 0.2439], ["Hf", "8n", 0, 0.3293, 0.2392], ["Fe", "4i", 0, 0.1625, 0], ["Zn", "2b", 0.5, 0, 0], ["Zn", "2c", 0.5, 0, 0.5], ["Zn", "4j", 0, 0.1642, 0.5]], "relaxed_in": "r²SCAN", "starting_structure": "a calculated one from the Alexandria database"}, "ground_state": {"method": "r²SCAN", "program": "dft", "energy_above_hull_meV_per_atom": 31, "magnetic_order": "ferrimagnetic"}, "notes_on_the_results": {"notes": ["Spin–orbit coupling is added to the collinear state by second variation. In r²SCAN the spin moments within atomic spheres are Hf1 −0.21, Hf2 −0.26, Fe 1.72 μB.", "The easiest direction is c. Spins along b cost 0.49 meV per magnetic atom more, and along a, the hardest, 0.54. The barrier between the first two is K = 0.77 MJ/m³, to within about 0.06 from the k-points and how they are summed.", "In meV per magnetic atom, the energy along b less that along c is made of +0.47 from spin–orbit coupling in second variation with smearing, +0.03 from removing the smearing and +0.00 from the dipolar fields between the atoms (without a sample's shape). Half the change in each element's spin–orbit energy is Hf +0.38, Fe +0.05, Zn −0.03. That splits what two elements cause together equally between them, and would add up to the first part if second order were exact.", "Orbital moments are means over a site's atoms, projected on orthogonalised (Löwdin) atomic orbitals, in second variation, and positive where parallel to the atom's spin.", "The dipolar part is summed over the spin density of the run without spin–orbit coupling. It leaves out each atom's field on itself, taking an atom to be all the points that lie nearest to it.", "In its projected form, r²SCAN sees the spin density only along the direction that is being tested, so a tilt of the spins away from that direction has no exchange field.", "The finest k-mesh has 2,400 points. The directions' energies are summed on it by tetrahedra, which have no smearing but converge more slowly with the k-mesh. The density, the spin and orbital moments and the elements' shares have a Gaussian smearing of 0.1 eV. The PAW data and the cutoff, of 561 eV, are the defaults of the DFT code."]}, "run_times": {"this_property": ["r²SCAN single point (12 atoms, 300 k-points, spin-polarised): 90 s on 8 vCPUs (Intel Xeon).", "NumPy and SciPy, dipolar sum over the spin density: 11 s on 8 vCPUs (Intel Xeon).", "r²SCAN single point with force-theorem magnetic anisotropy, continued from the converged state (12 atoms, 300 k-points, 2,400-point k-mesh for the non-self-consistent bands, spin-polarised): 16 min on 8 vCPUs (Intel Xeon).", "Together these used 2.4 vCPU-hours."]}}